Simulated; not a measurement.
{"material": "amorphous SiO₂/largely crystalline HfO₂ with an oxide layer of 75% Tl and 25% Al", "family": "dipole layers between amorphous silica and largely crystalline hafnia", "design": {"dopant": "Al", "codopant": "Tl", "share": 75}, "added_cations_1e14_per_cm2": {"Al": 1.81, "Tl": 5.44}, "method": "Learned potentials made this structure. NEP89 quenched the two films, and PET-MAD relaxed them, and then, with every mass set to 25 u, melted the middle of the stack at 5000 K, held it at 3200 K for 4.5 ps, cooled it to 1400 K in 9 ps and then to 100 K, and relaxed it. r²SCAN at 500 eV (PAW, Γ point, dipole correction) then relaxed it for up to 12 steps, towards 0.12 eV/Å. Atoms tagged 0 stayed where the potentials put them, and those tagged 2 moved as one body. The undoped stacks' and crystalline oxides' values were calculated beforehand in the DFT code, with the same PAW files. A threshold shift is the vacuum step of a blank, which is the same stack with a layer of HfO₂, less this stack's.", "check_against_measurements": "This method missed its check: for six elements, differences between mean shifts were 0.32 V off, where 0.25 was allowed and predicting no change gives 0.44. That supports a large change's direction, and not its size. The other quantities are unchecked. Measured with Al alone, in other stacks: +40 mV for each 10¹⁴/cm² (Suarez-Segovia et al., IEEE Electron Device Letters), and +0.12 V for 0.56 nm of its oxide (Zheng et al., IEEE Transactions on Electron Devices, 2022). No measured shift was compared for Tl.", "limits": "There is no silicon channel, gate metal or fixed charge, and the layer was put at the interface by hand. The potentials have no explicit long-range electrostatics. PET-MAD's energies favour large dipoles more than r²SCAN's do, so it probably exaggerates differences between layers. The slab's free faces can set its gap. The melt's height is fixed by an assumed volume for each oxide, which the added thickness mostly repeats.", "note": "This is one small glass. Its step scatters from glass to glass by 0.6 to 1.2 V, depending on the layer, so only the mean of many is a prediction. A state's shares are as the DFT code divides it among the atoms, and another division would give other shares.", "zero_of_the_shifts": "The blank only adds HfO₂ to HfO₂, which should shift nothing, yet its vacuum step lies 0.26 ± 0.05 V from that of the stack with no layer, for an unknown cause. So the zero of these shifts is unsure by about that much, and those from the blank were mostly more negative than the measured ones.", "threshold_shift_of_all_cells_V": {"mean": -1.077, "standard_error": 0.091, "cells": 123, "mean_from_the_stack_with_no_layer": -0.815}, "r2SCAN": {"vacuum_step_hafnia_less_silica_eV": -1.252, "slab_gap_eV": 3.191, "highest_filled_state_shares": {"O": 0.58, "Si": 0.03, "Hf": 0.02, "Tl": 0.36, "Al": 0.0}, "lowest_empty_state_shares": {"O": 0.32, "Si": 0.01, "Hf": 0.11, "Tl": 0.56, "Al": 0.0}, "threshold_shift_V": -0.136, "largest_force_left_eV_per_angstrom": 0.788, "dopants": {"Al": {"effective_coordination_number": 3.83, "oxygen_bond_angstrom": 1.763, "share_of_its_oxygens_on_Si": 0.0, "share_of_its_oxygens_on_Hf": 0.86}, "Tl": {"effective_coordination_number": 4.84, "oxygen_bond_angstrom": 2.742, "share_of_its_oxygens_on_Si": 0.54, "share_of_its_oxygens_on_Hf": 0.46}}, "Si_O_Si_bridges": 46, "oxygens_on_one_Si": 4, "O_O_bonds": 0}, "structure_from_the_learned_potentials": {"cell_angstrom": [10.5, 10.5, 29.0], "elements": "O O O Si O O Si Si O O O O O O Si O O Si Si O O O Si O O Si Si Si Si O O O Si Si O O O O O O O O O Si O Si O O O O O O Si Si Si O Si O Si O Si O O Si O Si Si O O O O O O O Hf O O O Hf O O O Hf O O O O Hf Hf Hf O Hf Hf Hf O Hf Hf O Hf O Hf Hf O O O Hf Hf O O O O O Hf O O O Hf O O O Hf Hf O Hf O Hf Hf O O O O O O O O O Hf O O O O O O O O O O Tl Tl O Tl Al Tl Tl O Tl O Al", "tags": "00101011101100111000011000001111010101111000110011001100011111110000110021212221121112122211212111211121221221111212221222212111111222112222121211111111111111", "positions_angstrom": [[1.993, 1.491, 8.875], [4.124, 2.274, 7.478], [1.922, 9.677, 12.098], [9.264, 4.665, 5.954], [8.896, 9.233, 10.292], [5.684, 2.677, 5.447], [4.525, 9.764, 9.54], [3.669, 3.705, 11.309], [8.012, 1.148, 10.052], [8.797, 4.752, 7.509], [7.384, 8.13, 12.034], [0.976, 5.733, 9.673], [2.145, 7.383, 7.939], [10.11, 0.345, 8.631], [6.283, 5.124, 10.671], [9.77, 8.38, 12.868], [3.536, 3.464, 9.725], [0.971, 0.713, 7.868], [4.201, 2.12, 5.873], [4.209, 0.537, 5.511], [8.827, 8.846, 5.964], [3.747, 2.332, 12.172], [8.664, 10.41, 9.221], [0.707, 1.694, 6.585], [6.186, 9.282, 5.943], [2.077, 8.446, 6.706], [9.853, 7.606, 6.274], [4.667, 9.713, 6.331], [4.797, 1.091, 11.92], [4.862, 8.019, 12.446], [7.647, 5.019, 11.56], [6.558, 4.465, 9.208], [0.854, 7.152, 8.903], [8.973, 4.109, 11.293], [7.365, 2.613, 7.578], [5.065, 4.478, 11.519], [4.688, 10.034, 7.92], [4.699, 0.016, 13.089], [1.912, 6.973, 11.786], [0.84, 8.352, 9.975], [3.491, 8.584, 14.63], [10.065, 7.369, 7.9], [2.804, 2.816, 5.3], [7.881, 3.848, 8.496], [3.357, 8.75, 10.054], [7.849, 1.416, 11.644], [1.689, 9.894, 7.31], [1.978, 3.761, 7.577], [10.293, 4.927, 11.792], [5.89, 6.643, 10.421], [3.549, 8.567, 6.03], [7.71, 10.076, 7.967], [4.782, 9.008, 13.808], [1.227, 5.575, 11.281], [2.926, 2.761, 8.446], [8.186, 3.61, 5.281], [1.425, 3.113, 6.191], [5.908, 9.156, 10.141], [8.73, 9.06, 11.916], [8.381, 0.112, 12.436], [5.97, 8.001, 11.277], [8.755, 2.706, 12.112], [4.396, 0.653, 10.392], [2.053, 8.492, 11.067], [9.304, 6.249, 5.538], [7.235, 2.443, 5.956], [7.643, 9.903, 6.356], [7.726, 0.898, 5.665], [8.959, 3.67, 9.727], [2.321, 4.465, 11.753], [0.268, 4.088, 5.621], [0.856, 7.983, 5.722], [8.339, 4.852, 23.666], [9.462, 8.335, 20.091], [1.794, 3.099, 23.29], [9.432, 9.985, 18.08], [8.336, 1.352, 23.662], [0.323, 10.1, 21.905], [9.709, 8.349, 22.192], [4.208, 1.352, 20.007], [5.301, 4.597, 16.213], [0.321, 3.101, 21.903], [5.525, 8.388, 18.379], [1.722, 8.381, 19.974], [9.481, 4.9, 19.994], [3.046, 10.107, 21.707], [4.253, 8.357, 20.044], [1.795, 10.1, 23.293], [1.795, 6.598, 23.286], [7.046, 6.599, 23.294], [6.678, 3.15, 18.058], [2.944, 2.982, 19.563], [4.461, 8.352, 22.189], [2.815, 10.112, 19.536], [3.089, 8.352, 23.659], [8.06, 10.124, 19.576], [8.034, 6.6, 19.561], [6.924, 8.364, 19.845], [7.042, 3.099, 23.291], [4.155, 2.982, 17.983], [8.034, 3.097, 19.578], [10.471, 4.945, 18.071], [0.646, 1.351, 23.719], [6.678, 6.667, 17.948], [3.09, 4.849, 23.657], [9.709, 1.35, 22.191], [0.15, 1.145, 18.219], [5.898, 8.354, 23.719], [5.571, 3.099, 21.901], [4.227, 10.05, 18.116], [9.437, 1.3, 20.038], [0.628, 1.717, 16.429], [5.524, 1.271, 18.198], [3.048, 6.601, 21.703], [6.906, 4.909, 19.79], [5.574, 6.602, 21.904], [4.456, 1.349, 22.191], [0.648, 4.853, 23.716], [9.379, 6.737, 17.992], [8.297, 10.1, 21.708], [7.044, 10.1, 23.291], [9.707, 4.85, 22.192], [8.34, 8.35, 23.664], [5.518, 4.964, 18.156], [0.648, 8.347, 23.717], [2.962, 6.736, 19.59], [0.248, 8.298, 18.562], [6.728, 10.038, 17.912], [1.407, 9.903, 18.028], [1.604, 3.677, 18.209], [6.934, 1.314, 19.749], [8.296, 6.6, 21.708], [0.324, 6.599, 21.897], [5.897, 4.85, 23.716], [9.414, 3.056, 18.103], [1.36, 6.457, 18.411], [4.46, 4.85, 22.187], [5.895, 1.349, 23.717], [3.042, 3.096, 21.704], [3.088, 1.352, 23.667], [3.948, 4.861, 19.924], [8.293, 3.104, 21.707], [1.682, 1.368, 19.588], [5.576, 10.101, 21.898], [4.196, 6.746, 18.031], [2.885, 3.275, 15.437], [6.297, 1.738, 11.95], [8.098, 7.104, 14.398], [1.18, 9.329, 14.528], [5.389, 1.59, 16.194], [3.486, 6.039, 14.667], [1.412, 3.253, 16.291], [1.106, 1.329, 11.731], [8.245, 3.408, 15.723], [0.229, 4.564, 16.147], [7.387, 0.217, 15.351], [6.151, 8.861, 14.662], [4.43, 3.058, 16.143]]}, "structure_after_r2SCAN": {"cell_angstrom": [10.5, 10.5, 29.0], "elements": "O O O Si O O Si Si O O O O O O Si O O Si Si O O O Si O O Si Si Si Si O O O Si Si O O O O O O O O O Si O Si O O O O O O Si Si Si O Si O Si O Si O O Si O Si Si O O O O O O O Hf O O O Hf O O O Hf O O O O Hf Hf Hf O Hf Hf Hf O Hf Hf O Hf O Hf Hf O O O Hf Hf O O O O O Hf O O O Hf O O O Hf Hf O Hf O Hf Hf O O O O O O O O O Hf O O O O O O O O O O Tl Tl O Tl Al Tl Tl O Tl O Al", "tags": "00101011101100111000011000001111010101111000110011001100011111110000110021212221121112122211212111211121221221111212221222212111111222112222121211111111111111", "positions_angstrom": [[1.993, 1.491, 8.875], [4.124, 2.274, 7.478], [1.683, 9.721, 12.171], [9.264, 4.665, 5.954], [8.8, 9.133, 10.195], [5.684, 2.677, 5.447], [4.482, 9.835, 9.55], [3.719, 3.747, 11.28], [8.051, 1.134, 10.016], [8.797, 4.752, 7.509], [7.317, 8.364, 12.159], [1.001, 5.74, 9.666], [2.145, 7.383, 7.939], [10.11, 0.345, 8.631], [6.353, 5.171, 10.69], [9.796, 8.173, 12.627], [3.557, 3.478, 9.712], [0.971, 0.713, 7.868], [4.201, 2.12, 5.873], [4.209, 0.537, 5.511], [8.827, 8.846, 5.964], [3.89, 2.406, 12.186], [8.68, 10.383, 9.194], [0.707, 1.694, 6.585], [6.186, 9.282, 5.943], [2.077, 8.446, 6.706], [9.853, 7.606, 6.274], [4.667, 9.713, 6.331], [4.878, 1.138, 11.88], [4.828, 8.033, 12.541], [7.703, 4.974, 11.584], [6.601, 4.531, 9.217], [0.854, 7.152, 8.903], [9.036, 4.09, 11.272], [7.365, 2.613, 7.578], [5.1, 4.544, 11.483], [4.688, 10.034, 7.92], [4.716, 0.035, 13.03], [1.91, 7.03, 11.764], [0.787, 8.363, 9.952], [3.073, 8.786, 14.424], [10.065, 7.369, 7.9], [2.804, 2.816, 5.3], [7.881, 3.848, 8.496], [3.25, 8.939, 10.12], [7.993, 1.378, 11.599], [1.689, 9.894, 7.31], [1.978, 3.761, 7.577], [10.352, 4.901, 11.767], [6.023, 6.713, 10.527], [3.549, 8.567, 6.03], [7.71, 10.076, 7.967], [4.499, 9.077, 13.811], [1.262, 5.611, 11.272], [2.926, 2.761, 8.446], [8.186, 3.61, 5.281], [1.425, 3.113, 6.191], [5.816, 9.173, 10.196], [8.769, 9.003, 11.817], [8.641, 0.084, 12.309], [5.946, 8.075, 11.369], [8.879, 2.668, 12.081], [4.476, 0.764, 10.347], [1.931, 8.594, 11.096], [9.304, 6.249, 5.538], [7.235, 2.443, 5.956], [7.643, 9.903, 6.356], [7.726, 0.898, 5.665], [8.97, 3.655, 9.712], [2.383, 4.521, 11.73], [0.268, 4.088, 5.621], [0.856, 7.983, 5.722], [8.097, 5.253, 22.823], [9.225, 8.719, 19.231], [1.553, 3.501, 22.447], [9.192, 10.405, 17.25], [8.095, 1.754, 22.819], [0.081, 10.502, 21.062], [9.468, 8.751, 21.349], [3.974, 1.758, 19.179], [5.033, 4.941, 15.409], [0.079, 3.503, 21.06], [5.297, 8.788, 17.249], [1.482, 8.775, 19.111], [9.251, 5.297, 19.153], [2.804, 10.508, 20.864], [4.012, 8.767, 19.15], [1.554, 10.502, 22.45], [1.554, 7.0, 22.443], [6.804, 7.001, 22.451], [6.436, 3.555, 17.278], [2.694, 3.362, 18.739], [4.22, 8.753, 21.346], [2.61, 10.49, 18.693], [2.848, 8.754, 22.816], [7.814, 10.506, 18.752], [7.778, 7.004, 18.711], [6.681, 8.743, 18.842], [6.8, 3.501, 22.448], [3.892, 3.337, 17.153], [7.813, 3.502, 18.767], [10.216, 5.345, 17.22], [0.405, 1.752, 22.876], [6.473, 6.954, 17.06], [2.848, 5.251, 22.814], [9.467, 1.752, 21.348], [-0.08, 1.546, 17.428], [5.656, 8.755, 22.876], [5.33, 3.5, 21.058], [4.0, 10.48, 17.245], [9.209, 1.708, 19.202], [0.332, 2.068, 15.574], [5.299, 1.678, 17.432], [2.806, 7.003, 20.86], [6.651, 5.314, 19.0], [5.332, 7.003, 21.061], [4.215, 1.751, 21.348], [0.407, 5.254, 22.873], [9.127, 7.125, 17.121], [8.055, 10.502, 20.865], [6.803, 10.502, 22.448], [9.466, 5.252, 21.348], [8.098, 8.752, 22.821], [5.257, 5.34, 17.376], [0.407, 8.749, 22.874], [2.752, 7.162, 18.754], [0.032, 8.698, 17.694], [6.525, 10.524, 17.113], [1.177, 10.337, 17.233], [1.327, 4.021, 17.387], [6.699, 1.725, 18.971], [8.054, 7.002, 20.865], [0.082, 7.001, 21.054], [5.656, 5.252, 22.873], [9.163, 3.455, 17.27], [1.125, 6.811, 17.616], [4.219, 5.251, 21.344], [5.654, 1.751, 22.874], [2.801, 3.497, 20.861], [2.846, 1.753, 22.824], [3.719, 5.254, 19.073], [8.052, 3.505, 20.864], [1.457, 1.764, 18.777], [5.334, 10.503, 21.055], [3.957, 7.11, 17.157], [2.609, 3.446, 14.673], [6.437, 1.644, 11.964], [7.877, 6.994, 14.468], [0.756, 9.174, 14.306], [5.275, 2.009, 15.398], [2.84, 6.31, 14.507], [1.122, 3.614, 15.516], [1.192, 1.62, 12.842], [7.615, 3.581, 14.948], [0.021, 4.975, 15.317], [7.238, 0.306, 14.802], [5.615, 8.859, 15.024], [4.196, 3.386, 15.333]]}, "run_times": ["melt and quench of 2 cells with the learned potential PET-MAD, 64 runs (158 atoms): 2,006 to 5,754 s each on 4 vCPUs (AMD EPYC, Intel Xeon).", "r²SCAN relaxation, 123 runs (158 atoms): 98 to 1,261 s each on 16 vCPUs (AMD EPYC, Intel Xeon).", "HSE06 single point, 4 runs (158 atoms): 378 to 661 s each on 16 vCPUs (AMD EPYC, Intel Xeon)."]}